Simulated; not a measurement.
{"formula": "Sn2SeS3", "space_group": "R-3m", "property": "Bader charges", "method": {"name": "r²SCAN+rVV10, with Bader's analysis of the density", "program": "our DFT code", "known_error": "In our tests on over 100 crystals, our DFT code's and VASP's mean charges of an element differed by 0.01 e in the median, and by about 0.3 e at most, in perchlorates, where our DFT code's match a calculation with all the electrons."}, "notes": ["Sites are numbered by element in the order of the structure's list, and are given only where an element's atoms differ by 0.05 e or more.", "A Bader charge is not an oxidation state: in a salt it's usually smaller, and in an alloy it also counts how the atoms share the space.", "Our own script averages the atoms' charges, and gives any maximum of the density on a bond between two like atoms of a non-metal or metalloid to those atoms.", "The values leave out spin–orbit coupling.", "The remaining notes are on the crystal's structure and ground state.", "The gap in r²SCAN+rVV10 is typically 20 to 30% too narrow, by our tests."], "structure": {"cell": {"a": 7.4, "c": 18.388}, "sites": [["Sn", "3a", 0, 0, 0], ["Sn", "9e", 0.5, 0, 0], ["Se", "6c", 0, 0, 0.2453], ["S", "18h", 0.1662, 0.8338, 0.5879]], "relaxed_in": "r²SCAN+rVV10", "starting_structure": "a calculated one from the Alexandria database"}, "values": {"mean_charges_e": {"Sn": 1.61, "Se": -0.67, "S": -0.85}, "charges_of_unlike_sites_e": {"Sn1": 1.68, "Sn2": 1.59}, "mean_basin_volumes_Å3": {"Sn": 14.9, "Se": 30.9, "S": 28.2}}, "ground_state": {"method": "r²SCAN+rVV10", "program": "our DFT code", "energy_above_hull_meV_per_atom": 8, "magnetic_order": "none"}, "run_times": {"this_property": ["Our DFT code, r²SCAN+rVV10 single point with Bader charges (12 atoms, 5×5×5 k-mesh): 35 s on 4 vCPUs (Intel Xeon)."]}}